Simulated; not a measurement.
{"formula": "ZnGaAl", "space_group": "I4mm", "property": "optical response and colour of a metal", "method": {"name": "r²SCAN", "program": "dft", "known_error": "In our tests on 21 metals, its reflectance near 633 nm missed the measured one by 4 percentage points in the median, but by 19 to 28 in copper, TiN and AuAl₂, and in an earlier test by 38 in VN."}, "notes": ["The spectrum is that of independent particles, without local fields or spin–orbit coupling. The free electrons' damping isn't calculated, but taken as 0.1 eV. The transitions between bands are smeared by 0.1 eV, and their lifetimes, which would smooth peaks and dips, are left out.", "A reflectance is a flat surface's at normal incidence, and the colour is that of its mirror reflection in daylight. They and ε are means over polarisations. The film is free-standing and has that mean ε, and the sunlight is AM1.5G. The sphere is far smaller than the wavelength, and a value for a range is a mean over photon energy. The dip is the lowest clear local minimum from 390 to 750 nm, and its place is only rough.", "The lowest plasmon is taken as the first energy at which ε₁ rises through zero with an ε₂ under 2, or under 5 if that zero is sharp. The strongest peak of energy loss can lie far higher. Over 8 eV ε₁ often grazes zero, so the plasmon can be many eV wide, and another zero could have counted. Its energy hasn't been tested against measurement."], "structure": {"cell": {"a": 2.845, "c": 11.762}, "sites": [["Zn", "2a", 0, 0, 0], ["Ga", "2a", 0, 0, 0.332], ["Al", "2a", 0, 0, 0.6595]], "relaxed_in": "r²SCAN", "starting_structure": "a calculated one from the Alexandria database"}, "values": {"unscreened_plasma_energy_of_free_electrons_eV": 11.68, "least_unscreened_plasma_energy_over_polarisations_eV": 11.18, "polarisation_of_plasmon_and_onset": "none, as they are those of the mean ε", "lowest_plasmon_eV": 14.33, "interband_onset_eV": null, "reflectance_percent": {"450 nm": 90, "550 nm": 89, "633 nm": 86, "650 nm": 85}, "permittivity_at_633_nm": {"ε1": -49, "ε2": 35}, "dip_in_reflectance": {"wavelength_nm": 730, "reflectance_percent": 84}, "interband_ε2": {"0.5 eV": 104, "0.75 eV": 72, "1 eV": 36, "1.25 eV": 29, "1.5 eV": 40, "2 eV": 31, "3 eV": 7.2, "5 eV": 1.1}, "plasmonic_quality_−ε1/ε2_at_633_nm": 1.4, "colour_CIELAB": {"L*": 95, "a*": -1, "b*": -1, "C*": 2}, "sunlight_absorbed_by_an_opaque_piece_percent": 11, "daylight_through_a_10_nm_film_percent": 7, "width_of_hyperbolic_range_eV": 0.0, "absorption_of_a_small_sphere_in_water_um2_per_um3": {"400 to 700 nm": 2.8, "700 to 1350 nm": 1.1}, "mean_interband_ε2_from_800_to_2500_nm": 52}, "ground_state": {"method": "r²SCAN", "program": "dft", "energy_above_hull_meV_per_atom": 81, "magnetic_order": "none"}, "notes_on_the_results": {"notes": ["The free electrons' plasma energy is 11.68 eV (11.9 across c and 11.2 along c). With the transitions between bands, the lowest plasmon lies at 14.33 eV, where the mean ε₁ rises through zero and ε₂, with the free electrons' part, is 0.29.", "Up to 8 eV, the mean ε₂ of the transitions between bands has local peaks of 106 at 0.5 eV and 39 at 1.6 eV. It is already over 1 at 0.3 eV, the lowest energy that is looked at, so no onset is given. A clear window, in which it stays under 1 just above the plasmon, is looked for only where the plasmon lies under 5 eV.", "At 633 nm, by axis, ε is −58 + 27i across c and −33 + 49i along c. Depending on the polarisation, it reflects 90% across c and 78% along c, a contrast of 11 points by the unrounded values.", "The absorption of a small sphere of it in water has no strong, clear peak between 0.5 and 5 eV, but rises to 23 μm² per μm³ by 5 eV. The sphere's plasmon needs ε₁ near −3.5 and a small ε₂."]}, "run_times": {"this_property": ["r²SCAN single point with independent-particle optics (3 atoms, 1,125 k-points, 32 bands, k·p interpolation between the k-points): 31 s on 4 vCPUs (Intel Xeon)."]}}